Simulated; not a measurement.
{"formula": "Na2MoO3(SeO3)", "space_group": "P2_13", "property": "elastic stiffness", "method": {"name": "r²SCAN, from the stresses under strains of about 1% with the atoms relaxed, at 0 K", "program": "dft", "known_error": "In our tests of r²SCAN on semiconductors and insulators without moments, the bulk modulus was typically 6% from the measured one (167 crystals), and the shear modulus 4%, mostly too high (57)."}, "notes": ["The constants are the independent ones, in Voigt's notation.", "The first three moduli are a polycrystal's, as Hill's means of Reuss's and Voigt's bounds, and they give the sound speeds and the Debye temperature. The hydrostatic bulk modulus is a single crystal's, in the limit of zero pressure. The minimum conductivity is Cahill's estimate of what vibrations alone would carry in the same solid fully disordered, at high temperature, and isn't the crystal's.", "An elastically stable crystal can still have unstable vibrations.", "The remaining notes are on the crystal's structure and ground state.", "In a wide-gap oxide of Ti, V, Nb, Ta, Mo or W, the gap in r²SCAN is typically 0 to 15% below the measured edge of absorption, by our tests."], "structure": {"cell": {"a": 8.339}, "sites": [["Na", "4a", 0.2523, 0.2523, 0.2523], ["Na", "4a", 0.467, 0.467, 0.467], ["Mo", "4a", 0.008, 0.008, 0.008], ["Se", "4a", 0.6732, 0.6732, 0.6732], ["O", "12b", 0.0046, 0.2558, 0.0999], ["O", "12b", 0.0136, 0.5778, 0.6893]], "relaxed_in": "r²SCAN", "starting_structure": "a measured one from the Crystallography Open Database"}, "values": {"bulk_modulus_GPa": 47.0, "shear_modulus_GPa": 24.9, "young_modulus_GPa": 63.4, "poisson_ratio": 0.27, "elastically_stable": true, "elastic_constants_GPa": {"C11": 71.1, "C12": 34.9, "C44": 30.8}, "density_g_per_cm3": 3.63, "hydrostatic_bulk_modulus_GPa": 47.0, "bulk_modulus_bounds_GPa": [47.0, 47.0], "shear_modulus_bounds_GPa": [24.0, 25.7], "universal_anisotropy_index": 0.35, "bulk_over_shear_modulus": 1.89, "young_moduli_along_x_y_z_GPa": [48.1, 48.1, 48.1], "linear_compressibilities_along_x_y_z_per_TPa": [7.1, 7.1, 7.1], "longitudinal_sound_speed_km_per_s": 4.7, "transverse_sound_speed_km_per_s": 2.62, "mean_sound_speed_km_per_s": 2.91, "debye_temperature_K": 356, "minimum_lattice_thermal_conductivity_W_per_m_K": 0.93}, "ground_state": {"method": "r²SCAN", "program": "dft", "energy_above_hull_meV_per_atom": 0, "magnetic_order": "none"}, "run_times": {"this_property": ["r²SCAN relaxation in a fixed cell for the elastic constants, 3 runs (40 atoms, 32 k-points): from 14 s (2 steps) to 65 s (6 steps) on 16 vCPUs (AMD EPYC), summing to 2.2 min."]}}